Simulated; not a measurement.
{"formula": "Pd2CuGa", "space_group": "I4/mmm", "property": "Bader charges", "method": {"name": "r²SCAN, with Bader's analysis of the density", "program": "our DFT code", "known_error": "In our tests on over 100 crystals, our DFT code's and VASP's mean charges of an element differed by 0.01 e in the median, and by about 0.3 e at most, in perchlorates, where our DFT code's match a calculation with all the electrons."}, "notes": ["A Bader charge is not an oxidation state: in a salt it's usually smaller, and in an alloy it also counts how the atoms share the space.", "Our own script averages the atoms' charges, and gives any maximum of the density on a bond between two like atoms of a non-metal or metalloid to those atoms.", "Electrons between the atoms, as in an electride, count as an atom's unless the density has a maximum there."], "structure": {"cell": {"a": 4.019, "c": 6.783}, "sites": [["Pd", "4d", 0, 0.5, 0.25], ["Cu", "2a", 0, 0, 0], ["Ga", "2b", 0, 0, 0.5]], "relaxed_in": "r²SCAN", "starting_structure": "a calculated one from the Open Quantum Materials Database"}, "values": {"mean_charges_e": {"Pd": -0.41, "Cu": 0.21, "Ga": 0.62}, "mean_basin_volumes_Å3": {"Pd": 16.0, "Cu": 11.1, "Ga": 11.7}}, "ground_state": {"method": "r²SCAN", "program": "our DFT code", "energy_above_hull_meV_per_atom": 0, "magnetic_order": "none"}, "run_times": {"this_property": ["Our DFT code, r²SCAN single point with Bader charges (4 atoms, 3,888 k-points): 21 s on 4 vCPUs (AMD EPYC)."]}}